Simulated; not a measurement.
{"formula": "SrLa2ZrO6", "space_group": "R3", "property": "phonon spectrum", "method": {"name": "harmonic phonons by finite displacements in r²SCAN", "program": "The DFT code for the forces and phonopy 4.13 for the interpolation, with our own scripts for the force constants and sums", "known_error": "In our tests of r²SCAN on insulators without moments, the highest optical frequency at Γ, without any longitudinal shift, was typically 1.3% from the measured one (91 crystals) and the entropy at 298 K 1.2% (62), with nine in ten within about 6 and 4%, but one soft polar mode was 30% too low."}, "notes": ["The force constants are from frozen waves at 4 distinct wavevectors, on a superlattice that is at least 12 Å across.", "The LO–TO splitting is from Born charges and ε∞ found by perturbation theory with r²SCAN.", "The optical frequencies at Γ are without the shift of the longitudinal modes.", "The sums over the modes are given whether or not the crystal survives to each temperature, and leave out anharmonicity and thermal expansion.", "An instability between the calculated wavevectors could be missed, as could a weak one to a uniform strain.", "The Debye temperature is that of a Debye spectrum with the same mean frequency, and can lie far from the usual one, which rests on the sound waves.", "The dispersion's lines are in the reciprocal axes of the conventional cell, and run from Γ up to the wave that doubles the primitive cell. A point with * is interpolated, which is least sure for the lowest branches, and can make a real mode imaginary. At ζ = 0 the longitudinal modes have their shift for that direction.", "Wavevectors q are in the reciprocal axes of the conventional cell.", "The remaining notes are on the crystal's structure and ground state.", "The gap in r²SCAN is typically 20 to 30% too narrow, by our tests."], "structure": {"cell": {"a": 6.034, "c": 15.243}, "sites": [["Sr", "3a", 0, 0, 0], ["La", "3a", 0, 0, 0.2278], ["La", "3a", 0, 0, 0.7289], ["Zr", "3a", 0, 0, 0.5096], ["O", "9b", 0.0511, 0.3382, 0.1136], ["O", "9b", 0.0652, 0.6646, 0.271]], "relaxed_in": "r²SCAN", "starting_structure": "a calculated one from the Alexandria database"}, "values": {"has_imaginary_modes": false, "highest_frequency_cm-1": 634, "optical_frequencies_at_gamma_cm-1": [113, 138, 138, 153, 162, 162, 184, 196, 196, 226, 226, 267, 267, 277, 305, 312, 312, 318, 379, 379, 409, 433, 433, 448, 448, 525, 622], "highest_longitudinal_frequency_at_gamma_cm-1": 625, "frequencies_at_zone_boundary_cm-1": {"q = (1/2, 0, 1/2)": [51, 70, 85, 87, 103, 110, 160, 166, 177, 183, 195, 198, 201, 228, 250, 259, 276, 299, 318, 328, 356, 372, 396, 424, 440, 444, 504, 519, 573, 631], "q = (0, 1/2, 1)": [64, 77, 86, 90, 102, 127, 138, 140, 150, 186, 190, 196, 222, 232, 257, 275, 278, 287, 315, 341, 364, 372, 409, 429, 434, 439, 488, 523, 552, 631], "q = (0, 0, 3/2)": [66, 84, 84, 90, 90, 98, 160, 174, 174, 188, 194, 194, 224, 224, 260, 268, 268, 314, 335, 335, 370, 370, 419, 430, 430, 447, 447, 524, 560, 629]}, "dispersion_cm-1": {"(ζ, 0, 0)": {"ζ = 0": [0, 0, 0, 113, 138, 139, 153, 162, 165, 184, 195, 215, 226, 226, 267, 273, 277, 305, 312, 318, 370, 379, 409, 425, 433, 443, 448, 525, 607, 622], "ζ = 3/4*": [60, 66, 78, 97, 105, 117, 147, 160, 170, 188, 193, 202, 217, 232, 257, 267, 282, 295, 320, 339, 357, 378, 409, 426, 435, 442, 476, 523, 563, 628], "ζ = 3/2": [64, 77, 86, 90, 102, 127, 138, 140, 150, 186, 190, 196, 222, 232, 257, 275, 278, 287, 315, 341, 364, 372, 409, 429, 434, 439, 488, 523, 552, 631]}, "(ζ, ζ, 0)": {"ζ = 0": [0, 0, 0, 113, 138, 139, 153, 162, 165, 184, 195, 215, 226, 226, 267, 273, 277, 305, 312, 318, 370, 379, 409, 425, 433, 443, 448, 525, 607, 622], "ζ = 1/3*": [65, 68, 75, 94, 99, 107, 140, 154, 174, 188, 194, 203, 216, 224, 254, 270, 276, 297, 318, 345, 353, 369, 397, 411, 437, 442, 505, 532, 551, 632], "ζ = 1/2": [64, 77, 86, 90, 102, 127, 138, 140, 150, 186, 190, 196, 222, 232, 257, 275, 278, 287, 315, 341, 364, 372, 409, 429, 434, 439, 488, 523, 552, 631]}, "(0, 0, ζ)": {"ζ = 0": [0, 0, 0, 113, 138, 138, 155, 162, 162, 195, 195, 226, 226, 231, 267, 267, 292, 312, 312, 313, 373, 379, 379, 433, 433, 448, 448, 525, 565, 625], "ζ = 3/4*": [46, 51, 67, 105, 117, 119, 148, 170, 175, 190, 201, 208, 216, 230, 265, 271, 275, 314, 319, 320, 376, 377, 399, 431, 431, 447, 450, 524, 563, 628], "ζ = 3/2": [66, 84, 84, 90, 90, 98, 160, 174, 174, 188, 194, 194, 224, 224, 260, 268, 268, 314, 335, 335, 370, 370, 419, 430, 430, 447, 447, 524, 560, 629]}}, "density_of_states": {"bin_width_cm-1": 40, "percent_of_modes": [0, 8, 11, 7, 11, 9, 9, 8, 5, 6, 9, 4, 3, 4, 2, 3]}, "mean_frequency_cm-1": 280, "mean_frequency_by_element_cm-1": {"Sr": 155, "La": 131, "Zr": 224, "O": 360}, "debye_temperature_of_the_mean_frequency_K": 538, "widest_gap_cm-1": 17, "branch_groups": [{"branches": 14, "range_cm-1": [0, 233], "kinetic_energy_percent": {"La": 40, "O": 26, "Sr": 20, "Zr": 14}}, {"branches": 13, "range_cm-1": [250, 506], "kinetic_energy_percent": {"O": 89}}, {"branches": 1, "range_cm-1": [516, 533], "kinetic_energy_percent": {"O": 97}}, {"branches": 1, "range_cm-1": [548, 607], "kinetic_energy_percent": {"O": 88}}, {"branches": 1, "range_cm-1": [622, 634], "kinetic_energy_percent": {"O": 98}}], "zero_point_energy_meV_per_atom": 52.1, "vibrational_free_energy_meV_per_atom": {"50 K": 52, "100 K": 50, "200 K": 37, "298 K": 17, "600 K": -86, "1000 K": -280}, "vibrational_entropy_J_per_K_mol_atoms": {"50 K": 2.0, "100 K": 6.8, "200 K": 16.5, "298 K": 24.2, "600 K": 40.0, "1000 K": 52.4}, "isochoric_heat_capacity_J_per_K_mol_atoms": {"50 K": 4.1, "100 K": 10.1, "200 K": 17.6, "298 K": 20.9, "600 K": 23.8, "1000 K": 24.5}, "isochoric_specific_heat_at_298_K_J_per_g_K": 0.378, "mean_on_site_force_constant_N_per_m": {"Sr": 147, "La": 188, "Zr": 340, "O": 139}, "rms_displacement_along_one_axis_at_298_K_Å": {"Sr": 0.083, "La": 0.08, "Zr": 0.069, "O": 0.095}, "rms_displacement_along_one_axis_at_0_K_Å": {"Sr": 0.039, "La": 0.034, "Zr": 0.034, "O": 0.06}, "rms_displacement_by_axis_at_298_K_Å": {"Sr": {"c": 0.09, "perpendicular to c": 0.079}, "La": {"c": 0.088, "perpendicular to c": 0.076}, "Zr": {"c": 0.076, "perpendicular to c": 0.065}, "O": {"c": 0.102, "perpendicular to c": 0.091}}}, "ground_state": {"method": "r²SCAN", "program": "dft", "energy_above_hull_meV_per_atom": 67, "magnetic_order": "none"}, "notes_on_the_results": {"notes": ["The zone's boundary is listed only where a wave doubles the cell. The softest mode there has 46% of its kinetic energy on La, 27% on O and 19% on Sr. O moves furthest."]}, "run_times": {"this_property": ["r²SCAN single point, 93 runs: from 10 s (10 atoms, 4×4×4 k-mesh) to 34 s (20 atoms, 32 k-points) on 4 vCPUs (AMD EPYC), summing to 38 min.", "r²SCAN DFPT permittivity and Born charges with their ground state (10 atoms, 4×4×4 k-mesh, further k-points of its own for the field's response): 8 s on 16 vCPUs (AMD EPYC).", "phonopy, phonon spectrum and thermal properties from given force constants (10 atoms): 4 s on 4 vCPUs (AMD EPYC).", "phonopy, phonon density of states from given force constants (10 atoms): 3 s on 4 vCPUs (AMD EPYC).", "phonopy, phonon dispersion from given force constants (10 atoms): 2 s on 4 vCPUs (AMD EPYC).", "Together these used 2.6 vCPU-hours."]}}